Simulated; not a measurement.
{"formula": "Ag3Au3Al2", "space_group": "P-62m", "property": "optical response and colour of a metal", "method": {"name": "r²SCAN", "program": "dft", "known_error": "In our tests on 21 metals, its reflectance near 633 nm missed the measured one by 4 percentage points in the median, but by 19 to 28 in copper, TiN and AuAl₂, and in an earlier test by 38 in VN."}, "notes": ["The spectrum is that of independent particles, without local fields or spin–orbit coupling. The free electrons' damping isn't calculated, but taken as 0.1 eV. The transitions between bands are smeared by 0.1 eV, and their lifetimes, which would smooth peaks and dips, are left out.", "A reflectance is a flat surface's at normal incidence, and the colour is that of its mirror reflection in daylight. They and ε are means over polarisations. The film is free-standing and has that mean ε, and the sunlight is AM1.5G. The sphere is far smaller than the wavelength, and a value for a range is a mean over photon energy. The dip is the lowest clear local minimum from 390 to 750 nm, and its place is only rough.", "r²SCAN puts the filled d bands of Ag and Au too high, so any transitions from them begin too low, in a true metal by some tenths of an eV.", "The lowest plasmon is taken as the first energy at which ε₁ rises through zero with an ε₂ under 2, or under 5 if that zero is sharp."], "structure": {"cell": {"a": 7.334, "c": 2.899}, "sites": [["Ag", "3f", 0.231, 0, 0], ["Au", "3g", 0.5996, 0, 0.5], ["Al", "2c", "1/3", "2/3", 0]], "relaxed_in": "r²SCAN", "starting_structure": "a calculated one from the Alexandria database"}, "values": {"unscreened_plasma_energy_of_free_electrons_eV": 5.71, "least_unscreened_plasma_energy_over_polarisations_eV": 5.29, "polarisation_of_plasmon_and_onset": "along c", "lowest_plasmon_eV": null, "interband_onset_eV": null, "reflectance_percent": {"450 nm": 69, "550 nm": 66, "633 nm": 67, "650 nm": 68}, "permittivity_at_633_nm": {"ε1": -12, "ε2": 22}, "dip_in_reflectance": {"wavelength_nm": 570, "reflectance_percent": 65}, "interband_ε2": {"0.5 eV": 73, "0.75 eV": 49, "1 eV": 39, "1.25 eV": 39, "1.5 eV": 27, "2 eV": 21, "3 eV": 8.9, "5 eV": 4.0}, "plasmonic_quality_−ε1/ε2_at_633_nm": 0.53, "colour_CIELAB": {"L*": 85, "a*": 0, "b*": -2, "C*": 2}, "sunlight_absorbed_by_an_opaque_piece_percent": 30, "daylight_through_a_10_nm_film_percent": 19, "width_of_hyperbolic_range_eV": 0.0, "absorption_of_a_small_sphere_in_water_um2_per_um3": {"400 to 700 nm": 15, "700 to 1350 nm": 4.1}, "mean_interband_ε2_from_800_to_2500_nm": 44}, "ground_state": {"method": "r²SCAN", "program": "dft", "energy_above_hull_meV_per_atom": 6, "magnetic_order": "none"}, "notes_on_the_results": {"notes": ["The free electrons' plasma energy is 5.71 eV (5.3 across c and 6.5 along c). The plasmon is given for light polarised along c, where the crystal conducts best. That polarisation's ε₁ first rises through zero at 1.60 eV, but with an ε₂ of 18 that is too damped to count as a plasmon. That polarisation has no plasmon up to 22 eV.", "Up to 8 eV, the mean ε₂ of the transitions between bands has a local peak of 74 at 0.5 eV. For light polarised along c, the ε₂ of the transitions between bands is already over 1 at 0.3 eV, the lowest energy that is looked at, so no onset is given.", "At 633 nm, depending on the polarisation, it reflects 69% across c and 65% along c, a contrast of 4 points.", "The absorption of a small sphere of it in water has no strong, clear peak between 0.5 and 5 eV, but rises to 97 μm² per μm³ by 5 eV. The sphere's plasmon needs ε₁ near −3.5 and a small ε₂.", "From 7.35 eV to 8 eV, the highest that is looked at, ε₁ is negative for one polarisation and positive for another, and that is the widest of several such stretches. But to count as hyperbolic it has to be larger in size than ε₂ in both, and no such range is 0.05 eV wide. Within that stretch it comes nearest at 7.96 eV, where ε is 0.47 + 3.4i across c and −0.15 + 3.6i along c."]}, "run_times": {"this_property": ["r²SCAN single point with independent-particle optics (8 atoms, 540 k-points, 103 bands, k·p interpolation between the k-points): 82 s on 4 vCPUs (AMD EPYC)."]}}